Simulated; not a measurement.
{"formula": "Pr", "space_group": "Fm-3m", "property": "Bader charges", "method": {"name": "r²SCAN, with Bader's analysis of the density", "program": "our DFT code", "known_error": "In our tests on ten compounds of lanthanides with 4f in the core, our DFT code's charge on the lanthanide was 0.03 to 0.08 e higher than VASP's, and no other element's differed by more."}, "notes": ["A Bader charge is not an oxidation state: in a salt it's usually smaller, and in an alloy it also counts how the atoms share the space.", "Our own script averages the atoms' charges, and gives any maximum of the density on a bond between two like atoms of a non-metal or metalloid to those atoms.", "Electrons between the atoms, as in an electride, count as an atom's unless the density has a maximum there.", "The remaining notes are on the crystal's structure and ground state.", "A real form can lie above another if it is made at high pressure or temperature. DFT can also misrank two forms, as r²SCAN puts rutile above anatase, and hcp Co above bcc.", "Pr is calculated as trivalent, with its 4f electrons held in the core, so their moment and levels are left out. Its PAW file is pslibrary's, regenerated with an added f projector that was set by agreement with VASP."], "structure": {"cell": {"a": 5.273}, "sites": [["Pr", "4a", 0, 0, 0]], "relaxed_in": "r²SCAN", "starting_structure": "a calculated one from the Materials Project"}, "values": {"mean_charges_e": {"Pr": 0.03}, "mean_basin_volumes_Å3": {"Pr": 36.4}, "electrons_outside_the_atoms_per_formula_unit": 0.03}, "ground_state": {"method": "r²SCAN", "program": "our DFT code", "energy_above_hull_meV_per_atom": 11, "magnetic_order_without_4f_moments": "none"}, "notes_on_the_results": {"notes": ["The density has maxima away from the nuclei, whose 0.03 electrons per formula unit belong to no atom.", "The remaining notes are on the crystal's structure and ground state.", "The crystal's relaxation began in space group P3_121 with 6 atoms in the primitive cell, and ended within 0.03 Å of the higher symmetry of space group Fm-3m.", "Another structure of this formula, a measured one (COD 9008527) in space group P6_3/mmc, lies 10 meV per atom below the crystal."]}, "run_times": {"this_property": ["Our DFT code, r²SCAN single point with Bader charges (1 atom, 18×18×18 k-mesh): 4 s on 4 vCPUs (AMD EPYC)."]}}